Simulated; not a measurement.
{"formula": "ScZrCo2", "space_group": "P4/mmm", "property": "Bader charges", "method": {"name": "r²SCAN, with Bader's analysis of the density", "program": "our DFT code", "known_error": "In our tests on over 100 crystals, our DFT code's and VASP's mean charges of an element differed by 0.01 e in the median, and by about 0.3 e at most, in perchlorates, where our DFT code's match a calculation with all the electrons."}, "notes": ["A Bader charge is not an oxidation state: in a salt it's usually smaller, and in an alloy it also counts how the atoms share the space.", "Our own script averages the atoms' charges, and gives any maximum of the density on a bond between two like atoms of a non-metal or metalloid to those atoms.", "Electrons between the atoms, as in an electride, count as an atom's unless the density has a maximum there.", "The remaining notes are on the crystal's structure and ground state.", "r²SCAN puts the magnetic metals Cr, Fe and Co too low in energy beside many of their compounds, so one that has been made can seem unstable, most of all where that element is among its competing phases.", "r²SCAN can give a metal moments that are too large, or that the real one lacks, and can choose the wrong order."], "structure": {"cell": {"a": 3.181, "c": 6.36}, "sites": [["Sc", "1a", 0, 0, 0], ["Zr", "1b", 0, 0, 0.5], ["Co", "2h", 0.5, 0.5, 0.2564]], "relaxed_in": "r²SCAN", "starting_structure": "a guess, made by putting other elements into a known structure and scaling its cell"}, "values": {"mean_charges_e": {"Sc": 1.46, "Zr": 1.36, "Co": -1.41}, "mean_basin_volumes_Å3": {"Sc": 11.0, "Zr": 14.1, "Co": 19.6}}, "ground_state": {"method": "r²SCAN", "program": "our DFT code", "energy_above_hull_meV_per_atom": 7, "magnetic_order": "ferromagnetic"}, "notes_on_the_results": {"notes": ["The remaining notes are on the crystal's structure and ground state.", "The crystal lies 7 meV per atom above another structure of this formula, one from the Materials Project in space group Fm-3m."]}, "run_times": {"this_property": ["Our DFT code, r²SCAN single point with Bader charges (4 atoms, 3,150 k-points, spin-polarised): 40 s on 4 vCPUs (AMD EPYC)."]}}